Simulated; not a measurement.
{"formula": "CrO(PO4)", "space_group": "P4/n", "property": "refractive index and optical absorption", "method": {"name": "r²SCAN+U+rVV10 by independent particles, moved to HSE06's gap, without excitons, local fields, phonons or spin–orbit coupling", "program": "dft", "known_error": "We have no test on magnets, and in our tests on 54 other crystals with direct gaps over 1.2 eV, it missed the refractive index measured below the gap by 3% on average."}, "notes": ["In a magnet one shift for all transitions is crude, and those within an ion's own shell, which colour many such crystals, are missing. Local fields would lower the index and the absorption most for light polarised perpendicular to its layers. In our tests on four layered semiconductors, that index less the one within the layers was 0.2 to 0.6 too high, so a large birefringence may be half the real one, and a small one many times too small or of the wrong sign.", "The onsets share the error of HSE06's gap. In our tests on 44 magnetic insulators of 3d metals, HSE06 missed the measured gap, mostly an edge of absorption, by 0.7 eV on average, and was usually too wide.", "Coordinates of k are in the reciprocal axes of the conventional cell.", "The remaining notes are on the crystal's structure and ground state.", "In our tests on oxides, the gap in r²SCAN with a U missed measured ones by 0.5 eV on average, and was about as often too wide as too narrow.", "r²SCAN+U+rVV10 can choose the wrong magnetic order, or give one to a crystal that really has none."], "caution": "The crystal's structure or ground state is in some doubt; see the notes after the results.", "values": {"refractive_index_at_long_wavelengths": 2.07, "electronic_permittivity": 4.29, "refractive_index_at_589_nm": 2.16, "refractive_index_at_589_nm_by_polarisation": {"across c": 2.12, "along c": 2.23}, "birefringence_at_long_wavelengths": 0.115, "birefringence_at_589_nm": 0.112, "abbe_number": 16, "onset_of_direct_absorption_at_1_per_μm_eV": 3.4, "onset_above_band_gap_eV": 0.03, "onset_of_direct_absorption_at_10_per_μm_eV": 3.79, "direct_absorption_at_589_nm_per_μm": 0, "efficiency_of_an_ideal_solar_cell_0.5_μm_thick_by_direct_absorption_percent": 1.6}, "structure": {"origin_choice": 2, "cell": {"a": 5.863, "c": 4.436}, "sites": [["Cr", "2c", 0.25, 0.25, 0.3004], ["P", "2a", 0.25, 0.75, 0], ["O", "2c", 0.25, 0.25, 0.6479], ["O", "8g", 0.0499, 0.6801, 0.798]], "relaxed_in": "r²SCAN+U+rVV10 (U = 1 eV on Cr)", "starting_structure": "a calculated one from the Materials Project"}, "ground_state": {"method": "r²SCAN+U+rVV10", "program": "dft", "energy_above_hull_meV_per_atom": 37, "magnetic_order": "ferromagnetic"}, "notes_on_the_results": {"notes": ["Every transition is moved up by 1.55 eV, which makes the least direct gap 3.40 eV, as in HSE06. The band gap in HSE06 is 3.37 eV, and without phonons nothing is absorbed between the two.", "The transition across r²SCAN+U+rVV10's least direct gap, at a point near k = (0.5, 0.5, 0.45), is weak: its Kane energy 2|p|²/m is 0.10 eV, as a mean over polarisations (0.15 across c and 0.00 along c). Several states lie at each end, and the Kane energy is summed over those at one end. The first transition at that point whose mean Kane energy is 1 eV or more lies 2.14 eV higher.", "Some polarisation reaches 1 per μm at 3.40 eV, and at 3.49 eV all of them do, a spread of 0.09 eV. By axis, it is first reached at 3.40 eV across c and 3.49 eV along c.", "Up to 10 eV, the mean ε₂, smoothed by 0.1 eV, has 5 peaks, of which the lowest in energy and the most prominent are 3.8 at 4.5 eV, 6.6 at 5.4 eV, 4.5 at 6.4 eV and 3.8 at 7.5 eV.", "The remaining notes are on the crystal's structure and ground state.", "Only estimates put some other structures of this formula higher, so one may still be lower. They rest partly on a stored DFT result in the DFT code's r²SCAN+U, shifted by a fit to the scale of the DFT code's r²SCAN+U+rVV10, and partly on a structure that a learned potential relaxed, and DFT didn't."]}, "run_times": {"this_property": ["HSE06 single point with band energies (14 atoms, 54 k-points, bands at 8 k-points, spin-polarised): 25 s on 16 vCPUs (AMD EPYC).", "r²SCAN+U+rVV10 single point with independent-particle optics (14 atoms, 512 k-points, 97 bands, k·p interpolation between the k-points, spin-polarised): 69 s on 16 vCPUs (Intel Xeon).", "r²SCAN+U+rVV10 single point with independent-particle optics (14 atoms, 512 k-points, 1 k-point for the optics, 30 empty bands, spin-polarised): 26 s on 16 vCPUs (AMD EPYC).", "Together these used 32 vCPU-minutes."]}}